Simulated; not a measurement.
{"formula": "RbCeZnSe3", "space_group": "Cmcm", "property": "electric field gradients and quadrupole couplings", "method": {"name": "r²SCAN+rVV10", "program": "dft", "known_error": "In our tests on 74 crystals, none a known magnet or with a U, 83 quadrupole couplings lay typically 10% from the measured ones, but small ones can be far off, and in four salts with nearly degenerate d orbitals Fe's Mössbauer splittings were mostly 1.6 to 3 times too large."}, "notes": ["The gradients are for atoms at rest. Vzz is the tensor's principal value of largest size. A coupling is the size of eQVzz/h, for the isotope's tabulated quadrupole moment Q (Stone, IAEA, INDC(NDS)-0833, 2021). A site's number counts its element's sites in the structure's order.", "Spin–orbit coupling is left out, which can move the gradients at and beside Ce. In our tests it moved some heavy elements' by next to nothing, and Bi's in Bi₂Se₃ by over half.", "The gradients are those of the magnetic state, whose order, uneven filling of the orbitals or slight distortion can give a site a gradient or an asymmetry that the structure's symmetry forbids. Where it makes a site's atoms differ, the largest is given. An NQR line leaves out the hyperfine field of that order, which would split it.", "The remaining notes are on the crystal's structure and ground state.", "r²SCAN leaves the 4f electron of trivalent Ce at the Fermi level, which can make an insulator a metal. A partly filled 4f shell has several states in r²SCAN, and a calculation can end in one that is up to 0.1 eV per atom above the lowest.", "r²SCAN+rVV10 can choose the wrong magnetic order, or give one to a crystal that really has none."], "caution": "The crystal's structure or ground state is in some doubt; see the notes after the results.", "values": {"sites": {"Rb": {"Vzz_1e21_V_per_m2": -0.47, "asymmetry": 0.23, "isotope": "87Rb", "quadrupole_coupling_size_MHz": 1.51, "highest_NQR_line_MHz": 0.764}, "Ce": {"Vzz_1e21_V_per_m2": null}, "Zn": {"Vzz_1e21_V_per_m2": -4.34, "asymmetry": 0.17, "Vzz_axis": "along c", "isotope": "67Zn", "quadrupole_coupling_size_MHz": 12.8, "highest_NQR_line_MHz": 3.82}, "Se1": {"Vzz_1e21_V_per_m2": 14.5, "asymmetry": 0.73}, "Se2": {"Vzz_1e21_V_per_m2": 17.8, "asymmetry": 0.1}}}, "structure": {"cell": {"a": 4.257, "b": 14.872, "c": 11.316}, "sites": [["Rb", "4c", 0, 0.2572, 0.25], ["Ce", "4a", 0, 0, 0], ["Zn", "4c", 0, 0.5397, 0.25], ["Se", "4c", 0, 0.9402, 0.25], ["Se", "8f", 0, 0.3718, 0.5697]], "relaxed_in": "r²SCAN+rVV10", "starting_structure": "a calculated one from the Open Quantum Materials Database"}, "ground_state": {"method": "r²SCAN+rVV10", "program": "dft", "energy_above_hull_meV_per_atom": 7, "magnetic_order": "ferromagnetic", "kind_of_order_is_decided_in_this_method": false}, "notes_on_the_results": {"notes": ["In 10²¹ V/m², Vzz comes out as +5.57 (asymmetry 0.28) at Ce. That isn't given as a value, since the f shell may be partly filled, and this calculation can't be relied on for which of its orbitals are filled.", "The remaining notes are on the crystal's structure and ground state.", "The magnetic order is undecided, since the lowest states are too close to rank with confidence.", "The magnetic order is in doubt, since the runs that ranked the orders may have filled the orbitals differently.", "Beside the open 4f shell of trivalent Ce, the gap in r²SCAN+rVV10 usually opens at the 4f levels, and one of this size was typically a third of HSE06's in our tests."]}, "run_times": {"this_property": ["r²SCAN+rVV10 single point with electric field gradients (12 atoms, 120 k-points, spin-polarised): 91 s on 16 vCPUs (Intel Xeon)."]}}